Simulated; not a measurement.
{"formula": "La2ScAg3Sn4", "space_group": "P-4m2", "property": "Mössbauer parameters", "of": {"nucleus": "119Sn"}, "method": {"name": "r²SCAN", "program": "dft", "known_error": "In our tests its isomer shifts missed 27 measured ones by 0.12 mm/s on average, and its splittings were typically a quarter off, and too large for tin(II)."}, "notes": ["The parameters are for atoms at rest. Velocities are for the γ ray of 23.87 keV. The splitting has the sign of eQVzz, for the excited level's tabulated quadrupole moment Q of −132 mb (Stone, IAEA, INDC(NDS)-0833, 2021). A site's number counts its element's sites in the structure's order.", "The isomer shift is against CaSnO₃ or SnO₂, from the density at the nucleus by a straight line that is fitted to the measured shifts of 27 sites. How well it ranks similar crystals hasn't been tested.", "Spin–orbit coupling is left out, which can move the gradients at and beside Sn. In our tests it moved some heavy elements' by next to nothing, and Bi's in Bi₂Se₃ by over half."], "values": {"sites": {"Sn1": {"isomer_shift_mm_per_s": 2.08, "quadrupole_splitting_mm_per_s": 1.48, "Vzz_1e21_V_per_m2": -17.8, "asymmetry": 0, "Vzz_axis": "along c"}, "Sn2": {"isomer_shift_mm_per_s": 2.09, "quadrupole_splitting_mm_per_s": 1.5, "Vzz_1e21_V_per_m2": -18.1, "asymmetry": 0, "Vzz_axis": "along c"}, "Sn3": {"isomer_shift_mm_per_s": 1.74, "quadrupole_splitting_mm_per_s": 1.1, "Vzz_1e21_V_per_m2": -12.6, "asymmetry": 0.56, "Vzz_axis": "at right angles to c"}}, "mean_isomer_shift_mm_per_s": 1.91}, "structure": {"cell": {"a": 4.607, "c": 11.993}, "sites": [["La", "2g", 0, 0.5, 0.2625], ["Sc", "1a", 0, 0, 0], ["Ag", "1b", 0.5, 0.5, 0], ["Ag", "2g", 0, 0.5, 0.6343], ["Sn", "1c", 0.5, 0.5, 0.5], ["Sn", "1d", 0, 0, 0.5], ["Sn", "2g", 0, 0.5, 0.8565]], "relaxed_in": "r²SCAN", "starting_structure": "a calculated one from the Alexandria database"}, "ground_state": {"method": "r²SCAN", "program": "dft", "energy_above_hull_meV_per_atom": 76, "magnetic_order": "none"}, "notes_on_the_results": {"notes": ["By Löwdin's projections, Sn1's valence shell holds 1.51 s and 2.97 p electrons, of which the p orbital along the axis of Vzz holds 1.19 electrons, and the two across it 0.89 each on average; Sn2's valence shell holds 1.52 s and 2.97 p electrons, of which the p orbital along the axis of Vzz holds 1.18 electrons, and the two across it 0.89 each on average; Sn3's valence shell holds 1.45 s and 3.49 p electrons, of which the p orbital along the axis of Vzz holds 1.22 electrons, and the two across it 1.14 each on average. These counts move charge from anions to cations, so they compare only between sites with like neighbours, and to about 0.03 electron. In our tests such counts followed large changes of a gradient, but not always those of about 10%. In a few test crystals an s electron was worth about +3.6 mm/s of shift, and a p electron −0.4."]}, "run_times": {"this_property": ["r²SCAN single point with electric field gradients, 2 runs (10 atoms): 14 s (726 k-points) and 35 s (1,568 k-points) on 16 vCPUs (AMD EPYC).", "r²SCAN single point (10 atoms, 384 k-points): 43 s on 4 vCPUs (AMD EPYC).", "Together these used 16 vCPU-minutes."]}}